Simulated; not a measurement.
{"title": "On bare CoO(100), one Co atom takes 1 acnac", "sort": "removal by an acid", "process": "A model of a step in thermal atomic layer etching. Materials and reagents are varied systematically, so this pair needn't be a known or workable etch.", "surface": "bare CoO(100). The reacting atom is one of the top Co atoms, chosen for its low coordination. It starts with 5 O as neighbours.", "notation": "Each energy is that of its equation's right side less the left, so it's negative where energy is released. What isn't in square brackets is a gas. acnac is 4-iminopent-2-en-2-olate.", "series": [{"series": "On oxides, a metal atom takes 1 acnac", "what_changes": "the surface", "here": "bare CoO(100)"}, {"series": "On the (100) face of a rock-salt oxide, a metal atom takes 1 acnac", "what_changes": "the compound", "here": "CoO"}, {"series": "On bare CoO(100), one Co atom takes 1 of an anionic ligand", "what_changes": "the ligand", "here": "acnac"}, {"series": "On bare CoO(100), one Co atom takes one acnac after another", "what_changes": "their number", "here": 1}], "method": {"slab": "The slab was cut from the crystal, at r²SCAN+rVV10's lattice, as a stoichiometric and nonpolar one whose ending the learned potential PET-MAD chose. Both its sides were relaxed in r²SCAN+rVV10 before its lowest atoms were held. Its ions start in high spin, in an antiferromagnetic order. The searches for lower electronic states keep that order, and no Hubbard U is used. For this record DFT relaxed all but the 32 held atoms of the slab's 128 (Co₆₄O₆₄), in a periodic cell of 11.94 by 12.27 Å at 76° (1.42 nm²) that is 25 Å high.", "dft": "Plane-wave PAW DFT in our DFT code, with a cutoff of 570 eV (around which the plane waves fade out), the Γ point alone, Gaussian smearing of 0.02 eV and a dipole correction. Each gas is one molecule in a box, at the same cutoff. Structures were converged on r²SCAN+rVV10's own forces, to 0.03 eV/Å unless a doubt says otherwise, by our optimiser, in which a learned potential only chooses the next point. Each energy is then a single point with a search for lower electronic states, magnetic ones included. The values in HSE06-D3(BJ), rev-vdW-DF2 and RPBE are such single points on r²SCAN+rVV10's structures, and not those methods' own minima or saddles. RPBE has no dispersion term, so can put a state that dispersion binds, as it does a large adsorbed molecule, far too high. VASP 6.6.1 repeated r²SCAN+rVV10's single points, with its own PAW datasets and a cutoff of 600 eV.", "search": "Each changed surface was searched with the potential PET-MAD-S 1.6, learned from r²SCAN without spin, with D3(BJ) added, in 576 relaxations from random starts, short hot dynamics, ligands placed anew, hops of anions and hops of protons. That potential was shown Mg in place of Co, and Zn for the reacting atom, and in a second search Co itself there, for low spin. The lowest forms were then annealed and ranked again by a second learned potential, for further starts. Only forms in which every ligand is whole and bonded to the reacting atom, and no other metal atom has moved by over 1.6 Å, were counted. Those counts include a deeper search, from new starts and with more moves of anions, for the surface with 1 acnac on its Co atom and 1 H on its O atoms. Molecules' shapes and spins were searched with the learned potential OrbMol-v2. DFT relaxed the lowest one or few of each, and its own lowest is given. A lower form may exist."}, "known_errors": ["This sort missed our check against whether acetylacetone etches oxide powders continuously, a little or not at all, which tests only an order. Over 9 cases, the energy of an atom's whole removal from one flat face in r²SCAN+rVV10 put 7 of 20 like pairs (35%) in the measured order, where the mark was 75% and chance gives 50%. So these energies alone don't tell which oxides an acid etches. No other acid was tested. Split afterwards, 4 of 6 pairs of one valence were right, but only 3 of the other 14. The likely reason is that these energies lack the entropy of the gas that is used up, and so favour a metal that takes more ligands.", "A search with twice the effort and another seed led DFT to a form of one of the changed surfaces over 0.1 eV lower in 11 of 46 repeated cases (by up to 1.33 eV). Those repeats were made without any deeper search. On halides, slabs with 1.5 to 2.1 times the atoms changed 12 cases' energies by 0.076 eV on average (2.1% of their mean size), and by at most 0.22. VASP, on the same structures and where it found the same total moments, changed 26 cases' energies by 0.035 eV on average (1.3% of their mean size), and by at most 0.18. A finer k-mesh changed 24 cases' energies by 0.007 eV on average (0.2% of their mean size), and by at most 0.08.", "With two or more ligands on the atom, one search alone can miss a far lower form. ", "Molecules and crystals passed our check of the changes between like cases, against measured or tabulated enthalpies, which include the vibrations that these energies lack. r²SCAN+rVV10's mean errors, with their shares of the enthalpies' mean size, were 0.17 eV (5%) for 19 sublimations of halides, 0.10 eV (9%) for 13 gaseous dimers and adducts, 0.31 eV (33%) for 9 gas reactions that each exchange two to four F for Cl (half of it from InF₃ alone) and 0.33 eV (35%) for 4 reactions that form gaseous acetylacetonates. In the first two groups its values mostly lie above the enthalpies. On r²SCAN+rVV10's structures the four shares were 4, 8, 50 and 52% in HSE06-D3(BJ); 11, 10, 39 and 46% in rev-vdW-DF2; 43, 42, 41 and 53% in RPBE; 4, 5, 35 and 24% in ωB97M-V.", "Energies are electronic ones, extrapolated to no smearing, with no zero-point, thermal or entropy terms and no spin–orbit coupling. They hold for this slab and coverage, and the slab's size wasn't varied for this case.", "These are differences between minima. No barrier was calculated, nor any decomposition of the ligands, and each gas is the one written molecule, though some would condense or form larger ones."], "values": [{"quantity": "energy to take up the last ligand from its acid", "definition": "[the starting surface] + Hacnac → [the surface with 1 acnac on its Co atom and 1 H on its O atoms]", "eV": {"r²SCAN+rVV10": -1.3, "HSE06-D3(BJ)": -1.17, "rev-vdW-DF2": -1.2, "RPBE": 0.18, "r²SCAN+rVV10 in VASP": null}, "agreement": "The 3 methods with dispersion agree on the sign, and span 0.13 eV, or 10% of r²SCAN+rVV10's value. RPBE, without dispersion, has the opposite sign to r²SCAN+rVV10."}], "notes": ["For the surface with 1 acnac on its Co atom and 1 H on its O atoms, a form whose total moment is 2 μB larger lies only 0.28 eV higher in r²SCAN+rVV10. The other methods didn't calculate it.", "In rev-vdW-DF2 a slab has next to no gap where r²SCAN+rVV10 gives it one, so those values are less sure.", "HSE06-D3(BJ)'s values are less sure, since the program warned of the starting surface and the surface with 1 acnac on its Co atom and 1 H on its O atoms (dispersion reference change).", "D3's coefficients for Co switch near these structures, by a step of about 0.08 eV for each such atom, so HSE06-D3(BJ)'s values, and any that build on them, are less sure.", "VASP gave no energy for the starting surface and the surface with 1 acnac on its Co atom and 1 H on its O atoms. Its self-consistent calculation didn't converge in its time."], "states": {"about": "All of these are r²SCAN+rVV10's, unless a key names another method. An atom's number is its place in the cell, and a bonded neighbour is any atom within about 1.3 times the sum of the covalent radii. Atoms' moments are Hirshfeld's. A slab's gap and edges are those of the whole thin slab at its k-points, surface states and underside included, so they aren't the material's own. The dipole is the whole cell's, and is positive where its positive end is on top. Numbers differ from state to state. Positions are those of the reacting atom, its ligands and their bonded neighbours, or of the atoms around a vacancy, with the vacuum along +z.", "each": [{"state": "the starting surface", "formula": "Co₆₄O₆₄", "bonded_neighbours_Å": {"Co55": "O103 2.09, O106 2.09, O81 2.10, O108 2.12, O105 2.12"}, "bonds_that_tie_it_to_the_surface_Å": {"Co55": [2.09, 2.09, 2.1, 2.12, 2.12]}, "bader_charges_e": {"Co55": 1.3}, "moments_muB": {"cell": 0.0, "Co55": 2.58, "sizes on the other Co": "2.53 to 2.58"}, "gap_eV": {"r²SCAN+rVV10": 1.05, "HSE06-D3(BJ)": 3.11}, "band_edges_from_the_vacuum_eV": {"r²SCAN+rVV10": {"highest_filled": -4.02, "lowest_empty": -2.96}, "HSE06-D3(BJ)": {"highest_filled": -5.07, "lowest_empty": -1.96}}, "dipole_e_Å": -0.01, "positions_Å": "Co55 2.99 6.04 12.30; O81 2.99 5.98 10.21; O103 1.49 7.51 12.33; O105 1.49 4.53 12.33; O106 4.48 7.51 12.33; O108 4.48 4.53 12.33"}, {"state": "the surface with 1 acnac on its Co atom and 1 H on its O atoms", "formula": "Co₆₄C₅H₉NO₆₅", "other_starts_relaxed_by_dft_lie_higher_by_eV": [0.0, 0.03, 0.04, 0.28, 0.32, 0.32], "bonded_neighbours_Å": {"Co55": "O129 1.95, O103 2.07, O81 2.10, O105 2.10", "H144": "O108 0.98"}, "bonds_that_tie_it_to_the_surface_Å": {"Co55": [2.07, 2.1, 2.1]}, "ligands'_bonds_to_metal_atoms_Å": ["acnac: O129–Co55 1.95, N135–Co60 2.01"], "rise_from_its_starting_place_Å": 0.12, "bader_charges_e": {"Co55": 1.33, "O129": -1.26, "N135": -1.27, "sum over the ligands": -0.69}, "moments_muB": {"cell": 0.0, "Co55": 2.55, "sizes on the other Co": "2.52 to 2.58"}, "gap_eV": {"r²SCAN+rVV10": 1.02, "HSE06-D3(BJ)": 3.11}, "band_edges_from_the_vacuum_eV": {"r²SCAN+rVV10": {"highest_filled": -3.71, "lowest_empty": -2.69}, "HSE06-D3(BJ)": {"highest_filled": -4.86, "lowest_empty": -1.75}}, "dipole_e_Å": 0.2, "positions_Å": "Co55 2.85 6.07 12.42; Co60 6.01 6.17 12.48; O81 3.02 5.97 10.33; O103 1.43 7.58 12.28; O105 1.45 4.50 12.31; O108 4.48 4.21 12.62; O129 3.34 5.93 14.31; C130 3.53 6.90 15.13; C131 2.31 7.68 15.53; C132 4.75 7.20 15.71; C133 5.97 6.51 15.50; C134 6.99 6.62 16.60; N135 6.24 5.80 14.44; H136 1.85 8.11 14.62; H137 1.56 7.00 15.95; H138 2.52 8.48 16.24; H139 4.74 7.93 16.51; H140 6.61 6.18 17.53; H141 7.93 6.13 16.34; H142 7.19 7.67 16.82; H143 7.14 5.32 14.52; H144 4.44 4.64 13.50"}, {"state": "Hacnac", "formula": "C₅H₉NO", "bonded_neighbours_Å": {"H1": "N8 1.02"}, "bader_charges_e": {"H1": 0.51, "O2": -1.21, "N8": -1.28}}]}, "run_times": ["r²SCAN+rVV10 relaxation in our DFT code, with the learned potential PET-MAD choosing the steps, 10 runs (128 to 144 atoms): 1,036 to 12,346 s each on 16 vCPUs (AMD EPYC, Intel Xeon).", "r²SCAN+rVV10 single point in our DFT code, with a search for lower electronic states, 8 runs (128 to 144 atoms): 737 to 5,788 s each on 16 vCPUs (AMD EPYC, Intel Xeon, Intel Xeon 6975P-C).", "search for low forms with the learned potential PET-MAD and D3(BJ), 5 runs (129 to 144 atoms): 1,459 to 2,565 s each on 16 vCPUs (AMD EPYC, Intel Xeon).", "search for low forms with the learned potential PET-MAD and D3(BJ) (128 atoms): 2,340 s on 32 vCPUs (AMD EPYC).", "rev-vdW-DF2 single point in our DFT code, with a search for lower electronic states, 2 runs (128 to 144 atoms): 273 to 795 s each on 16 vCPUs (AMD EPYC, Intel Xeon Platinum 8488C).", "RPBE single point in our DFT code, with a search for lower electronic states, 2 runs (128 to 144 atoms): 866 to 873 s each on 16 vCPUs (AMD EPYC, Intel Xeon 6975P-C).", "HSE06-D3(BJ) single point in our DFT code, with a search for lower electronic states (128 atoms): 78 s on one H200.", "anneals by molecular dynamics, and relaxations with a learned potential, and not DFT (144 atoms): 108 s on one shared H100.", "HSE06-D3(BJ) single point in our DFT code, with a search for lower electronic states (144 atoms): 104 s on one H100.", "search for a molecule's low forms with the learned potential OrbMol-v2 (16 atoms): 68 s on 8 vCPUs (Intel Xeon).", "r²SCAN+rVV10 relaxation of a molecule in our DFT code, with the learned potential OrbMol-v2 choosing the steps (16 atoms): 30 s on 16 vCPUs (AMD EPYC).", "r²SCAN+rVV10 single point of a molecule in our DFT code, with a search for lower electronic states (16 atoms): 53 s on 8 vCPUs (AMD EPYC).", "rev-vdW-DF2 single point of a molecule in our DFT code, with a search for lower electronic states (16 atoms): 33 s on 8 vCPUs (AMD EPYC).", "RPBE single point of a molecule in our DFT code, with a search for lower electronic states (16 atoms): 18 s on 8 vCPUs (AMD EPYC).", "HSE06-D3(BJ) single point of a molecule in our DFT code, with a search for lower electronic states (16 atoms): 19 s on one H200.", "ωB97M-V single point of a molecule in our DFT code, with a search for lower electronic states (16 atoms): 20 s on one H200."]}